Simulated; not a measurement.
{"material": "monolayer SnSe on IrTe₂", "family": "contacts to monolayer semiconductors", "design": {"channel": "SnSe", "contact": "IrTe2", "face": null}, "system": "monolayer SnSe on IrTe₂", "channel": "SnSe", "contact": "IrTe₂", "contact_structure": "1T", "contact_face": "(0001)", "method": "One unstrained sheet on a slab of the contact, relaxed in r²SCAN+rVV10 by our DFT code, with 0.1 eV of Gaussian smearing, from a structure that the learned potential PET-MAD had chosen and relaxed. The free sheet's HSE06 band edges, with spin–orbit shifts from r²SCAN in VASP, are placed by the electrostatic potential at the sheet's innermost atoms. The values are the cells' weighted mean.", "check_against_measurements": {"summary": "Against published spectra of 18 monolayers on clean conductors (such as those of Bruix et al.), hole barriers were 0.20 eV off (root mean square, and 0.64 at worst), and the change from one channel to another 0.13 eV off, while three monolayer transistors' electron barriers (Xing et al. and Liu et al.) were 0.16 to 0.63 eV under the calculated ones. The change from one contact to another is much less sure: in those spectra it was 0.23 eV off, no better than predicting no change (0.20), and in devices, mostly of thicker flakes that were calculated as one sheet, it was 0.34 eV off against 0.42, a gain that rests on one laboratory's series, with only 5 of 14 large calculated changes measured at half their size or more. One more measured contact gave no result, as its relaxation didn't settle. A later comparison, with one spectrum each of MoSSe, WSSe, PtTe₂, phosphorene, arsenene and PbI₂ (such as that of Sakano et al.), was worse: their hole barriers were 0.38 eV off (0.73 for phosphorene), and a change of channel 0.41 eV, against 0.73 for predicting none. Beyond those, only the dichalcogenides of Mo and W, PtSe₂, InSe and GaSe were compared. The other properties, the metallic compounds and most of the other contacts weren't.", "properties": {"electron barrier": {"bar": "missed, with an error of 0.23 eV in a change of contact in spectra, against 0.20 for predicting no change, though it met the bar in devices and, over all the spectra, for a change of channel", "least_change_taken_as_resolved": "0.45 eV"}, "hole barrier": {"bar": "missed, with an error of 0.23 eV in a change of contact in spectra, against 0.20 for predicting no change, though it met the bar in devices and, over all the spectra, for a change of channel", "least_change_taken_as_resolved": "0.45 eV"}}, "failed": {"a barrier's change between two contacts, against spectra": "an error in a change of 0.23 eV, against a bar of 0.40 and 0.20 for predicting no change, though it beat that against devices"}}, "limits": "This is an ideal, clean and static contact to an undoped sheet, unlike a metal that is evaporated straight onto one. The free sheet's edges are moved rigidly, which leaves out the contact's screening of the gap and the mixing of their states. Barriers read from transistors can be far lower. Only pure Fe, Co and Ni have spin, and no charge density wave is looked for, though a contact's free top layer can relax into one. The sheet can shift one thin slab's work function by up to about 0.3 eV.", "definitions": "The electron barrier is the sheet's conduction edge less the Fermi level, and the hole barrier the Fermi level less its valence edge. The spacing is between the two facing planes of atoms. The work of separation parts the two without letting either relax.", "free_sheet": {"structure": "puckered", "lattice_A": [4.163, 4.5], "ionisation_energy_eV": 4.752, "electron_affinity_eV": 3.206}, "values": {"electron_barrier_eV": 1.29, "hole_barrier_eV": 0.255, "work_function_of_slab_underside_eV": 5.115, "vacuum_level_change_on_adding_sheet_eV": -0.481, "rigid_work_of_separation_J_per_m2": 0.412, "spacing_between_outer_planes_A": 3.208}, "cells": [{"contact_thickness": "2 layers", "contact_strains": [0.0252, -0.0415], "area_A2": 224.82, "weight": 1, "values": {"electron_barrier_eV": 1.29, "hole_barrier_eV": 0.255, "work_function_of_slab_underside_eV": 5.115, "vacuum_level_change_on_adding_sheet_eV": -0.481, "rigid_work_of_separation_J_per_m2": 0.412, "spacing_between_outer_planes_A": 3.208}, "largest_force_eV_per_A": 0.027, "structure_from_learned_potential": {"cell_A": [[4.163, 13.501, 0.0], [-16.653, 0.0, 0.0], [0.0, 0.0, 28.444]], "symbols": ["Sn", "Sn", "Se", "Se", "Sn", "Sn", "Se", "Se", "Sn", "Sn", "Se", "Se", "Sn", "Sn", "Se", "Se", "Sn", "Sn", "Se", "Se", "Sn", "Sn", "Se", "Se", "Sn", "Sn", "Se", "Se", "Sn", "Sn", "Se", "Se", "Sn", "Sn", "Se", "Se", "Sn", "Sn", "Se", "Se", "Sn", "Sn", "Se", "Se", "Sn", "Sn", "Se", "Se", "Te", "Te", "Te", "Te", "Te", "Te", "Te", "Te", "Te", "Te", "Te", "Te", "Te", "Te", "Te", "Te", "Te", "Ir", "Ir", "Ir", "Ir", "Ir", "Ir", "Ir", "Ir", "Ir", "Ir", "Ir", "Ir", "Ir", "Ir", "Ir", "Ir", "Ir", "Te", "Te", "Te", "Te", "Te", "Te", "Te", "Te", "Te", "Te", "Te", "Te", "Te", "Te", "Te", "Te", "Te", "Te", "Te", "Te", "Te", "Te", "Te", "Te", "Te", "Te", "Te", "Te", "Te", "Te", "Te", "Te", "Te", "Te", "Ir", "Ir", "Ir", "Ir", "Ir", "Ir", "Ir", "Ir", "Ir", "Ir", "Ir", "Ir", "Ir", "Ir", "Ir", "Ir", "Ir", "Te", "Te", "Te", "Te", "Te", "Te", "Te", "Te", "Te", "Te", "Te", "Te", "Te", "Te", "Te", "Te", "Te"], "positions_A": [[-18.063, 11.522, 18.423], [-15.98, 13.79, 21.338], [-18.056, 11.913, 21.143], [-15.976, 14.125, 18.636], [-18.075, 15.991, 18.389], [-15.988, 18.282, 21.345], [-18.057, 16.41, 21.105], [-15.967, 18.62, 18.646], [-18.064, 20.5, 18.457], [-15.977, 22.797, 21.394], [-18.052, 20.923, 21.158], [-15.988, 23.125, 18.692], [-13.84, 11.506, 18.43], [-11.782, 13.837, 21.375], [-13.865, 11.946, 21.109], [-11.761, 14.174, 18.673], [-13.911, 16.019, 18.447], [-11.798, 18.319, 21.382], [-13.881, 16.431, 21.141], [-11.793, 18.693, 18.694], [-13.909, 20.551, 18.471], [-11.804, 22.807, 21.364], [-13.89, 20.926, 21.182], [-11.804, 23.158, 18.671], [-9.677, 11.573, 18.502], [-7.637, 13.831, 21.444], [-9.707, 11.953, 21.249], [-7.616, 14.156, 18.736], [-9.682, 16.035, 18.437], [-7.632, 18.337, 21.425], [-9.708, 16.455, 21.16], [-7.576, 18.656, 18.711], [-9.68, 20.513, 18.42], [-7.618, 22.834, 21.419], [-9.7, 20.952, 21.114], [-7.559, 23.163, 18.711], [-5.558, 11.538, 18.557], [-3.473, 13.807, 21.438], [-5.559, 11.935, 21.266], [-3.531, 14.135, 18.742], [-5.55, 16.069, 18.603], [-3.469, 18.314, 21.438], [-5.555, 16.448, 21.332], [-3.534, 18.643, 18.738], [-5.532, 20.577, 18.575], [-3.472, 22.827, 21.422], [-5.547, 20.948, 21.322], [-3.497, 23.152, 18.715], [0.799, 11.606, 15.453], [0.544, 7.529, 15.491], [0.361, 3.509, 15.497], [-0.121, -0.28, 15.278], [-2.444, 10.368, 15.255], [-2.692, 6.342, 15.246], [-3.086, 2.327, 15.234], [-5.771, 12.568, 15.358], [-6.005, 8.626, 15.345], [-6.258, 4.726, 15.352], [-6.414, 0.796, 15.33], [-9.315, 10.92, 15.315], [-9.548, 6.998, 15.33], [-9.736, 3.038, 15.342], [-12.847, 9.29, 15.293], [-13.07, 5.315, 15.298], [-13.176, 1.338, 15.353], [-1.158, 12.313, 13.872], [-1.39, 8.292, 13.89], [-1.635, 4.209, 13.943], [-2.428, 0.03, 13.92], [-4.746, 10.543, 13.969], [-4.98, 6.588, 13.936], [-5.312, 2.721, 13.847], [-8.015, 12.795, 13.959], [-8.263, 8.87, 13.955], [-8.518, 4.958, 13.959], [-8.703, 1.0, 13.986], [-11.576, 11.168, 13.934], [-11.816, 7.222, 13.954], [-11.993, 3.277, 13.953], [1.476, 9.452, 13.985], [1.248, 5.434, 13.98], [-15.411, 1.545, 13.951], [-0.461, 10.211, 12.379], [-0.712, 6.158, 12.41], [-0.982, 1.93, 12.597], [2.8, 11.409, 12.62], [-3.742, 8.496, 12.594], [-3.951, 4.552, 12.558], [-4.428, 0.724, 12.349], [-7.002, 10.746, 12.575], [-7.248, 6.83, 12.57], [-7.578, 2.935, 12.523], [-3.531, 12.467, 12.609], [-10.531, 9.102, 12.565], [-10.773, 5.186, 12.559], [-10.964, 1.216, 12.59], [-14.082, 7.396, 12.624], [-14.231, 3.465, 12.54], [-10.25, 12.998, 12.53], [0.735, 11.912, 9.82], [0.49, 7.942, 9.82], [0.245, 3.971, 9.82], [0.0, 0.0, 9.82], [-2.694, 10.324, 9.82], [-2.939, 6.353, 9.82], [-3.184, 2.382, 9.82], [-5.877, 12.707, 9.82], [-6.122, 8.736, 9.82], [-6.367, 4.765, 9.82], [-6.612, 0.794, 9.82], [-9.306, 11.118, 9.82], [-9.551, 7.148, 9.82], [-9.796, 3.177, 9.82], [-12.734, 9.53, 9.82], [-12.979, 5.559, 9.82], [-13.224, 1.588, 9.82], [-1.469, 12.177, 8.444], [-1.714, 8.206, 8.444], [-1.959, 4.236, 8.444], [-2.204, 0.265, 8.444], [-4.898, 10.589, 8.444], [-5.143, 6.618, 8.444], [-5.388, 2.647, 8.444], [-8.081, 12.971, 8.444], [-8.326, 9.0, 8.444], [-8.571, 5.03, 8.444], [-8.816, 1.059, 8.444], [-11.51, 11.383, 8.444], [-11.755, 7.412, 8.444], [-12.0, 3.441, 8.444], [1.714, 9.795, 8.444], [1.469, 5.824, 8.444], [-15.428, 1.853, 8.444], [-0.49, 10.059, 7.0], [-0.735, 6.089, 7.0], [-0.98, 2.118, 7.0], [2.939, 11.648, 7.0], [-3.918, 8.471, 7.0], [-4.163, 4.5, 7.0], [-4.408, 0.529, 7.0], [-7.102, 10.854, 7.0], [-7.347, 6.883, 7.0], [-7.592, 2.912, 7.0], [-3.673, 12.442, 7.0], [-10.53, 9.265, 7.0], [-10.775, 5.294, 7.0], [-11.02, 1.324, 7.0], [-13.959, 7.677, 7.0], [-14.204, 3.706, 7.0], [-10.285, 13.236, 7.0]]}, "structure_after_dft": {"cell_A": [[4.163, 13.501, 0.0], [-16.653, 0.0, 0.0], [0.0, 0.0, 28.444]], "symbols": ["Sn", "Sn", "Se", "Se", "Sn", "Sn", "Se", "Se", "Sn", "Sn", "Se", "Se", "Sn", "Sn", "Se", "Se", "Sn", "Sn", "Se", "Se", "Sn", "Sn", "Se", "Se", "Sn", "Sn", "Se", "Se", "Sn", "Sn", "Se", "Se", "Sn", "Sn", "Se", "Se", "Sn", "Sn", "Se", "Se", "Sn", "Sn", "Se", "Se", "Sn", "Sn", "Se", "Se", "Te", "Te", "Te", "Te", "Te", "Te", "Te", "Te", "Te", "Te", "Te", "Te", "Te", "Te", "Te", "Te", "Te", "Ir", "Ir", "Ir", "Ir", "Ir", "Ir", "Ir", "Ir", "Ir", "Ir", "Ir", "Ir", "Ir", "Ir", "Ir", "Ir", "Ir", "Te", "Te", "Te", "Te", "Te", "Te", "Te", "Te", "Te", "Te", "Te", "Te", "Te", "Te", "Te", "Te", "Te", "Te", "Te", "Te", "Te", "Te", "Te", "Te", "Te", "Te", "Te", "Te", "Te", "Te", "Te", "Te", "Te", "Te", "Ir", "Ir", "Ir", "Ir", "Ir", "Ir", "Ir", "Ir", "Ir", "Ir", "Ir", "Ir", "Ir", "Ir", "Ir", "Ir", "Ir", "Te", "Te", "Te", "Te", "Te", "Te", "Te", "Te", "Te", "Te", "Te", "Te", "Te", "Te", "Te", "Te", "Te"], "positions_A": [[-18.074, 11.518, 18.458], [-15.971, 13.759, 21.365], [-18.048, 11.887, 21.173], [-15.958, 14.091, 18.676], [-18.061, 15.951, 18.404], [-15.98, 18.244, 21.403], [-18.049, 16.378, 21.113], [-15.955, 18.582, 18.717], [-18.051, 20.445, 18.472], [-15.972, 22.764, 21.439], [-18.052, 20.903, 21.161], [-16.0, 23.129, 18.754], [-13.844, 11.483, 18.438], [-11.784, 13.825, 21.435], [-13.853, 11.933, 21.112], [-11.75, 14.196, 18.747], [-13.907, 16.018, 18.487], [-11.792, 18.314, 21.406], [-13.861, 16.423, 21.18], [-11.792, 18.691, 18.716], [-13.918, 20.541, 18.506], [-11.794, 22.789, 21.379], [-13.88, 20.913, 21.212], [-11.802, 23.144, 18.691], [-9.68, 11.612, 18.552], [-7.632, 13.828, 21.486], [-9.701, 11.948, 21.279], [-7.599, 14.174, 18.785], [-9.686, 16.059, 18.477], [-7.631, 18.353, 21.456], [-9.697, 16.464, 21.184], [-7.545, 18.683, 18.747], [-9.685, 20.51, 18.415], [-7.618, 22.831, 21.46], [-9.688, 20.947, 21.103], [-7.531, 23.176, 18.762], [-5.558, 11.53, 18.6], [-3.451, 13.779, 21.489], [-5.561, 11.937, 21.292], [-3.542, 14.129, 18.804], [-5.541, 16.081, 18.682], [-3.438, 18.281, 21.482], [-5.556, 16.452, 21.386], [-3.543, 18.637, 18.789], [-5.514, 20.612, 18.656], [-3.45, 22.806, 21.44], [-5.54, 20.945, 21.381], [-3.502, 23.165, 18.733], [0.8, 11.546, 15.426], [0.543, 7.474, 15.461], [0.368, 3.476, 15.46], [-0.09, -0.315, 15.259], [-2.421, 10.293, 15.237], [-2.683, 6.284, 15.216], [-3.075, 2.28, 15.213], [-5.752, 12.499, 15.286], [-5.985, 8.557, 15.266], [-6.232, 4.645, 15.295], [-6.378, 0.711, 15.301], [-9.312, 10.838, 15.28], [-9.545, 6.927, 15.301], [-9.738, 2.973, 15.295], [-12.835, 9.237, 15.271], [-13.062, 5.24, 15.278], [-13.176, 1.25, 15.335], [-1.146, 12.24, 13.831], [-1.376, 8.236, 13.845], [-1.631, 4.159, 13.886], [-2.399, -0.031, 13.91], [-4.727, 10.48, 13.926], [-4.966, 6.515, 13.876], [-5.296, 2.634, 13.812], [-8.021, 12.722, 13.952], [-8.272, 8.794, 13.935], [-8.522, 4.893, 13.944], [-8.672, 0.945, 13.984], [-11.571, 11.132, 13.924], [-11.817, 7.17, 13.948], [-12.017, 3.196, 13.932], [1.491, 9.398, 13.959], [1.266, 5.402, 13.941], [-15.387, 1.528, 13.929], [-0.447, 10.154, 12.353], [-0.7, 6.108, 12.386], [-0.965, 1.866, 12.575], [2.815, 11.356, 12.601], [-3.719, 8.43, 12.56], [-3.944, 4.472, 12.524], [-4.409, 0.655, 12.337], [-6.989, 10.676, 12.561], [-7.234, 6.758, 12.545], [-7.554, 2.886, 12.505], [-3.506, 12.415, 12.583], [-10.54, 9.066, 12.564], [-10.777, 5.134, 12.575], [-10.95, 1.152, 12.592], [-14.072, 7.357, 12.601], [-14.236, 3.449, 12.514], [-10.254, 12.982, 12.526], [0.735, 11.912, 9.804], [0.49, 7.942, 9.804], [0.245, 3.971, 9.804], [0.0, 0.0, 9.804], [-2.694, 10.324, 9.804], [-2.939, 6.353, 9.804], [-3.184, 2.382, 9.804], [-5.877, 12.707, 9.804], [-6.122, 8.736, 9.804], [-6.367, 4.765, 9.804], [-6.612, 0.794, 9.804], [-9.306, 11.118, 9.804], [-9.551, 7.148, 9.804], [-9.796, 3.177, 9.804], [-12.734, 9.53, 9.804], [-12.979, 5.559, 9.804], [-13.224, 1.588, 9.804], [-1.469, 12.177, 8.43], [-1.714, 8.206, 8.43], [-1.959, 4.236, 8.43], [-2.204, 0.265, 8.43], [-4.898, 10.589, 8.43], [-5.143, 6.618, 8.43], [-5.388, 2.647, 8.43], [-8.081, 12.971, 8.43], [-8.326, 9.0, 8.43], [-8.571, 5.03, 8.43], [-8.816, 1.059, 8.43], [-11.51, 11.383, 8.43], [-11.755, 7.412, 8.43], [-12.0, 3.441, 8.43], [1.714, 9.795, 8.43], [1.469, 5.824, 8.43], [-15.428, 1.853, 8.43], [-0.49, 10.059, 7.0], [-0.735, 6.089, 7.0], [-0.98, 2.118, 7.0], [2.939, 11.648, 7.0], [-3.918, 8.471, 7.0], [-4.163, 4.5, 7.0], [-4.408, 0.529, 7.0], [-7.102, 10.854, 7.0], [-7.347, 6.883, 7.0], [-7.592, 2.912, 7.0], [-3.673, 12.442, 7.0], [-10.53, 9.265, 7.0], [-10.775, 5.294, 7.0], [-11.02, 1.324, 7.0], [-13.959, 7.677, 7.0], [-14.204, 3.706, 7.0], [-10.285, 13.236, 7.0]]}}], "notes_on_the_results": {"notes": ["the contact's top layer has distorted, by up to 0.37 Å, as in a charge density wave that fits this cell or by the sheet's pull, while the slab's bottom was held flat, so the barriers and the step in the vacuum level include any change that this makes in the contact"]}, "run_times": ["starting structure from the learned potential PET-MAD (150 atoms): 102 s on 16 vCPUs (AMD EPYC).", "r²SCAN+rVV10 relaxation in our DFT code (150 atoms): 1,326 s on 60 vCPUs (AMD EPYC).", "r²SCAN+rVV10 single point in our DFT code (150 atoms): 336 s on 60 vCPUs (AMD EPYC).", "r²SCAN+rVV10 single points on the whole and its two parts in our DFT code (150 atoms): 642 s on 60 vCPUs (AMD EPYC)."]}